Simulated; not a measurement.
{"material": "amorphous Al₀.₉Mg₀.₁O₁.₄₅ on SiGe", "family": "amorphous insulators on silicon, germanium and other cubic channels", "design": {"channel": "SiGe", "host": "Al", "guest": "Mg", "share": 0.1, "nitrogen": 0}, "what": "one cell of amorphous Al₀.₉Mg₀.₁O₁.₄₅", "formula": "Al46Mg5O74", "method": "Quenched from the melt with the learned potential PET-MAD, which also gave the vibrations, and relaxed with its cell in r²SCAN (our DFT code). The gap with vibrations is from one snapshot, so its difference from the gap at rest is noisy. A gap is at Γ. It passes over one filled level for every 20 anions, and up to as many empty ones that are spread over fewer than ten atoms. Our DFT code is version 0.2.0, and VASP is version 6.6.1, in our patched build r10. PET-MAD gives forces in two ways, as the gradient of its energy and by a quicker direct prediction, which needn't agree with it. This cell was quenched with the gradient, and the glasses in the method's own check against measurements with the direct forces. The optical permittivity is from r²SCAN in VASP.", "check_against_measurements": {"summary": "This method failed its check, against internal photoemission from one group on 12 channels and photoemission from seven groups on silicon. Between channels, a change in the insulator's conduction edge over the channel's valence edge was 0.68 eV off (root mean square), where 0.5 was allowed and predicting no change gives 0.70. A change of insulator was 0.69 eV off for electrons, against 0.64, and 0.87 for holes, against 0.92. Without silica, both were about twice as far off as predicting no change. Against internal photoemission, the conduction edges of insulators other than silica lay 0.5 eV too low on silicon, on average, and 0.5 eV too high on germanium. Barriers for holes were 0.7 eV too high on average, and Al₂O₃'s and HfO₂'s on silicon 0.9 to 2.3 eV too high. Nine of the alloy channels weren't compared, SiGe among them. The channel's gap, which the barrier for electrons subtracts, is unchecked, as are the density, the permittivity and the bonds.", "properties": {}}, "caveats": ["By our own rule, a cell is partly crystallised if its cations' strongest Bragg peak is over half a perfect crystal's. Glassy ones have 0.15 to 0.4 of it, and some lie between.", "The hybrid's gaps of these glasses can miss those of real films by about 2 eV either way. Silica's is 9.9 eV against a measured 8.9 (Afanas'ev and Stesmans, 2000)."], "quench_ps": 14.1, "partly_crystallised": false, "density_g_cm3": 3.023, "optical_permittivity_zz": 2.739, "gap_ev": {"r2scan": 4.112, "hse06": 5.176, "dielectric_dependent_pbe0": 7.07, "dielectric_dependent_pbe0_with_vibrations": 6.975}, "cations": {"Al": {"anions_around": 4.37, "median_bond_angstrom": 1.791}, "Mg": {"anions_around": 5.0, "median_bond_angstrom": 2.098}}, "largest_force_left_ev_angstrom": 0.014, "structure_from_learned_potential": {"lattice_angstrom": [[11.174, 0.0, 0.0], [0.0, 11.174, 0.0], [0.0, 0.0, 11.174]], "sites_fractional": [["Mg", 0.0978, 0.5995, 0.6546], ["O", 0.121, 0.4567, 0.5174], ["O", 0.0941, 0.5739, 0.8396], ["O", 0.5769, 0.1211, 0.3382], ["O", 0.4766, 0.0406, 0.5519], ["O", 0.3461, 0.8111, 0.5487], ["O", 0.0727, 0.2346, 0.6151], ["Al", 0.9635, 0.9832, 0.8682], ["O", 0.2769, 0.9715, 0.9918], ["Mg", 0.7199, 0.6976, 0.0418], ["O", 0.0711, 0.0581, 0.7764], ["O", 0.5288, 0.8795, 0.3809], ["O", 0.1019, 0.6759, 0.4822], ["O", 0.046, 0.3238, 0.8729], ["Al", 0.0885, 0.7992, 0.2578], ["O", 0.2616, 0.2909, 0.9551], ["Al", 0.6866, 0.9329, 0.783], ["Al", 0.902, 0.8932, 0.6215], ["Mg", 0.3722, 0.9821, 0.8358], ["Al", 0.5574, 0.7104, 0.8479], ["O", 0.9095, 0.5639, 0.4369], ["Al", 0.5978, 0.9225, 0.0707], ["Al", 0.852, 0.4886, 0.5681], ["Al", 0.7271, 0.2004, 0.7327], ["Al", 0.6705, 0.5715, 0.2852], ["Mg", 0.889, 0.2495, 0.9445], ["Al", 0.8781, 0.7152, 0.4225], ["O", 0.0419, 0.8371, 0.652], ["O", 0.6646, 0.0692, 0.094], ["Al", 0.382, 0.4869, 0.2815], ["Al", 0.038, 0.2143, 0.7639], ["Al", 0.1934, 0.5853, 0.1234], ["O", 0.5347, 0.6781, 1.0], ["O", 0.8795, 0.2008, 0.7638], ["Al", 0.4679, 0.006, 0.3098], ["Al", 0.1976, 0.997, 0.3946], ["Al", 0.6154, 0.1466, 0.9609], ["O", 0.6362, 0.8736, 0.9244], ["O", 0.2143, 0.8446, 0.3461], ["O", 0.9536, 0.0796, 0.991], ["Al", 0.3387, 0.2619, 0.8213], ["O", 0.8833, 0.6746, 0.944], ["Al", 0.463, 0.5941, 0.4779], ["O", 0.9854, 0.4116, 0.2936], ["Al", 0.3325, 0.2447, 0.3244], ["O", 0.2476, 0.3746, 0.7283], ["Al", 0.6852, 0.7074, 0.6148], ["O", 0.7332, 0.7014, 0.3535], ["O", 0.322, 0.5962, 0.4017], ["O", 0.3316, 0.1303, 0.7343], ["Al", 0.8472, 0.3616, 0.355], ["Al", 0.7338, 0.0916, 0.2419], ["O", 0.4565, 0.8112, 0.7812], ["Al", 0.1406, 0.9518, 0.6802], ["Al", 0.2247, 0.2974, 0.1096], ["O", 0.3226, 0.1826, 0.1652], ["O", 0.7366, 0.4941, 0.8957], ["O", 0.6721, 0.823, 0.1613], ["O", 0.21, 0.0167, 0.5512], ["Al", 0.1871, 0.3343, 0.5796], ["O", 0.6978, 0.2769, 0.9469], ["O", 0.3335, 0.073, 0.3568], ["Al", 0.604, 0.1269, 0.5054], ["Al", 0.3342, 0.1144, 0.5765], ["O", 0.1081, 0.6345, 0.2514], ["O", 0.9261, 0.0094, 0.5165], ["O", 0.7006, 0.5395, 0.5773], ["O", 0.655, 0.0867, 0.818], ["Al", 0.6701, 0.8397, 0.3158], ["Al", 0.6, 0.4116, 0.5959], ["O", 0.5197, 0.5597, 0.7994], ["O", 0.7503, 0.9684, 0.353], ["O", 0.0797, 0.2277, 0.1357], ["O", 0.1269, 0.4493, 0.0694], ["O", 0.9522, 0.8242, 0.3348], ["Al", 0.4422, 0.5467, 0.0048], ["O", 0.4628, 0.3469, 0.7955], ["O", 0.2532, 0.3745, 0.2601], ["Al", 0.3695, 0.0676, 0.0722], ["O", 0.8652, 0.3629, 0.0785], ["Al", 0.162, 0.871, 0.0108], ["O", 0.8857, 0.0617, 0.2187], ["O", 0.2979, 0.2501, 0.4935], ["Al", 0.6108, 0.3037, 0.344], ["O", 0.8458, 0.9357, 0.7683], ["O", 0.5205, 0.5676, 0.3289], ["O", 0.0874, 0.9146, 0.1425], ["Al", 0.2459, 0.7269, 0.4523], ["O", 0.546, 0.7099, 0.5409], ["Al", 0.3774, 0.4958, 0.7442], ["O", 0.5521, 0.4309, 0.0154], ["O", 0.0715, 0.0496, 0.3248], ["Al", 0.0038, 0.3695, 0.1442], ["O", 0.4622, 0.1095, 0.9526], ["O", 0.2853, 0.6192, 0.6816], ["Al", 0.0371, 0.6925, 0.9212], ["O", 0.4631, 0.9671, 0.1557], ["O", 0.5848, 0.2853, 0.4995], ["O", 0.1583, 0.7114, 0.0343], ["O", 0.6355, 0.8825, 0.6407], ["O", 0.7227, 0.5551, 0.141], ["O", 0.6719, 0.3471, 0.7191], ["O", 0.4577, 0.4777, 0.5839], ["O", 0.4637, 0.3407, 0.3003], ["Al", 0.1671, 0.4342, 0.8903], ["Al", 0.7214, 0.4285, 0.041], ["O", 0.8626, 0.3416, 0.5105], ["Al", 0.5967, 0.4153, 0.8528], ["Al", 0.8229, 0.5972, 0.8187], ["O", 0.3491, 0.5585, 0.1415], ["Al", 0.9211, 0.9856, 0.3589], ["O", 0.7056, 0.7022, 0.7733], ["O", 0.7565, 0.2385, 0.2979], ["O", 0.8234, 0.7703, 0.5581], ["Al", 0.3285, 0.7653, 0.7039], ["O", 0.7069, 0.4356, 0.3482], ["O", 0.7297, 0.1286, 0.5926], ["Mg", 0.9055, 0.1787, 0.5669], ["Al", 0.0213, 0.0735, 0.1448], ["Al", 0.0659, 0.5375, 0.3938], ["O", 0.3176, 0.5151, 0.9065], ["O", 0.0441, 0.8532, 0.9079], ["Al", 0.5041, 0.8685, 0.5449], ["O", 0.9117, 0.5563, 0.6942], ["O", 0.2469, 0.8811, 0.7662]]}, "structure_after_r2scan": {"lattice_angstrom": [[11.396, -0.123, 0.071], [-0.123, 10.976, -0.17], [0.071, -0.17, 11.186]], "sites_fractional": [["Mg", 0.1011, 0.5989, 0.6559], ["O", 0.1168, 0.4537, 0.5179], ["O", 0.0942, 0.5693, 0.8405], ["O", 0.5809, 0.118, 0.3394], ["O", 0.4782, 0.041, 0.5506], ["O", 0.3529, 0.808, 0.5457], ["O", 0.0688, 0.2327, 0.6136], ["Al", 0.9668, 0.9757, 0.8681], ["O", 0.2808, 0.9644, 0.9913], ["Mg", 0.717, 0.6881, 0.0407], ["O", 0.069, 0.0585, 0.7772], ["O", 0.5316, 0.8772, 0.3796], ["O", 0.1126, 0.6756, 0.4877], ["O", 0.0499, 0.3199, 0.8771], ["Al", 0.0893, 0.7993, 0.2573], ["O", 0.2644, 0.2899, 0.955], ["Al", 0.69, 0.9334, 0.7836], ["Al", 0.9028, 0.8959, 0.6214], ["Mg", 0.3738, 0.9829, 0.8349], ["Al", 0.5549, 0.7223, 0.8514], ["O", 0.9118, 0.5691, 0.4399], ["Al", 0.5925, 0.9138, 0.0711], ["Al", 0.8502, 0.4939, 0.5686], ["Al", 0.7276, 0.2042, 0.7344], ["Al", 0.6664, 0.5675, 0.2843], ["Mg", 0.892, 0.2458, 0.947], ["Al", 0.8707, 0.7171, 0.4187], ["O", 0.0377, 0.8403, 0.652], ["O", 0.6666, 0.0617, 0.0967], ["Al", 0.3832, 0.4849, 0.2781], ["Al", 0.0347, 0.2144, 0.762], ["Al", 0.196, 0.586, 0.1273], ["O", 0.5297, 0.6853, 0.0025], ["O", 0.8778, 0.2078, 0.7636], ["Al", 0.4699, 0.0029, 0.312], ["Al", 0.199, 0.9989, 0.3938], ["Al", 0.62, 0.1415, 0.9671], ["O", 0.6313, 0.8742, 0.9211], ["O", 0.2158, 0.8439, 0.3429], ["O", 0.952, 0.0742, 0.9924], ["Al", 0.3341, 0.2663, 0.8167], ["O", 0.8816, 0.6759, 0.9448], ["Al", 0.4621, 0.5929, 0.4765], ["O", 0.9837, 0.4119, 0.2938], ["Al", 0.3321, 0.2426, 0.3228], ["O", 0.2441, 0.3736, 0.7278], ["Al", 0.6833, 0.7118, 0.6158], ["O", 0.7326, 0.7004, 0.3493], ["O", 0.3251, 0.593, 0.4004], ["O", 0.3342, 0.1293, 0.7329], ["Al", 0.8439, 0.3652, 0.3526], ["Al", 0.7392, 0.0873, 0.2403], ["O", 0.4533, 0.8153, 0.7814], ["Al", 0.1416, 0.953, 0.6787], ["Al", 0.2246, 0.2931, 0.1089], ["O", 0.3154, 0.1755, 0.1646], ["O", 0.728, 0.5025, 0.8975], ["O", 0.6704, 0.8192, 0.1594], ["O", 0.2127, 0.0153, 0.5502], ["Al", 0.1837, 0.3328, 0.5782], ["O", 0.705, 0.2731, 0.9629], ["O", 0.3379, 0.0715, 0.3578], ["Al", 0.6062, 0.1271, 0.5061], ["Al", 0.3377, 0.1145, 0.5743], ["O", 0.11, 0.6327, 0.2554], ["O", 0.9232, 0.0114, 0.5172], ["O", 0.7016, 0.541, 0.5826], ["O", 0.6603, 0.0887, 0.8204], ["Al", 0.6699, 0.8383, 0.3138], ["Al", 0.5981, 0.4135, 0.5993], ["O", 0.5169, 0.5687, 0.7974], ["O", 0.7542, 0.9671, 0.3516], ["O", 0.0793, 0.2273, 0.1351], ["O", 0.1316, 0.4477, 0.0711], ["O", 0.9543, 0.8218, 0.3345], ["Al", 0.438, 0.5499, 0.0057], ["O", 0.4564, 0.3538, 0.7881], ["O", 0.2574, 0.3727, 0.2588], ["Al", 0.3732, 0.0607, 0.0743], ["O", 0.8742, 0.3747, 0.0718], ["Al", 0.1622, 0.869, 0.0112], ["O", 0.8907, 0.0636, 0.2231], ["O", 0.2959, 0.2503, 0.4935], ["Al", 0.6096, 0.3, 0.3427], ["O", 0.8467, 0.9352, 0.7703], ["O", 0.5193, 0.5666, 0.3257], ["O", 0.0869, 0.9156, 0.1424], ["Al", 0.2505, 0.727, 0.4471], ["O", 0.5503, 0.7091, 0.5374], ["Al", 0.3761, 0.4995, 0.743], ["O", 0.5446, 0.4328, 0.008], ["O", 0.074, 0.0494, 0.3302], ["Al", 0.0064, 0.3717, 0.1429], ["O", 0.4697, 0.1011, 0.9586], ["O", 0.2855, 0.6177, 0.683], ["Al", 0.0344, 0.6865, 0.9249], ["O", 0.4624, 0.9615, 0.1577], ["O", 0.5859, 0.2861, 0.4992], ["O", 0.1539, 0.7087, 0.0392], ["O", 0.6351, 0.8851, 0.6418], ["O", 0.7169, 0.5483, 0.1405], ["O", 0.6648, 0.3485, 0.7244], ["O", 0.4592, 0.4789, 0.5828], ["O", 0.465, 0.3354, 0.2987], ["Al", 0.1682, 0.434, 0.8919], ["Al", 0.725, 0.4232, 0.036], ["O", 0.8604, 0.3447, 0.5073], ["Al", 0.5861, 0.4283, 0.8502], ["Al", 0.8171, 0.603, 0.8171], ["O", 0.3485, 0.5614, 0.1429], ["Al", 0.9243, 0.9864, 0.3598], ["O", 0.7039, 0.7087, 0.7744], ["O", 0.7546, 0.241, 0.2892], ["O", 0.82, 0.773, 0.5568], ["Al", 0.3296, 0.767, 0.7007], ["O", 0.7052, 0.4375, 0.353], ["O", 0.7291, 0.1319, 0.5924], ["Mg", 0.9029, 0.1843, 0.5657], ["Al", 0.0206, 0.0723, 0.1427], ["Al", 0.0657, 0.539, 0.3982], ["O", 0.3163, 0.5195, 0.9065], ["O", 0.0486, 0.8484, 0.9072], ["Al", 0.5074, 0.8683, 0.5441], ["O", 0.9096, 0.5602, 0.697], ["O", 0.2468, 0.8838, 0.7596]]}, "run_times": ["r²SCAN and HSE06 on the channel's crystal in our DFT code (8 atoms): 40 s on 16 vCPUs (AMD EPYC).", "melt and quench of the insulator on the channel with PET-MAD, 10 runs (251 atoms): 583 to 1,662 s each on 16 vCPUs (AMD EPYC, Intel Xeon).", "r²SCAN relaxation of the stack in our DFT code, 10 runs (251 atoms): 136 to 243 s each on 16 vCPUs (AMD EPYC, Intel Xeon).", "melt, quench and vibrations of the glass with PET-MAD, on its energy's gradient, 6 runs (125 atoms): 2,507 to 2,859 s each on 4 vCPUs (Intel Xeon).", "r²SCAN relaxation of the glass in our DFT code, 6 runs (125 atoms): 58 to 301 s each on 16 vCPUs (AMD EPYC, Intel Xeon).", "levels of the glass in our DFT code, once with HSE06 and twice with dielectric-dependent PBE0, 6 runs (125 atoms): 125 to 426 s each on 16 vCPUs (AMD EPYC, Intel Xeon)."]}